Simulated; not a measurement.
{"material": "amorphous SiO₂/largely crystalline HfO₂ with an oxide layer of La, at 3.6×10¹⁴ cations/cm²", "family": "thinner and thicker dipole layers between amorphous silica and largely crystalline hafnia", "design": {"dopant": "La", "codopant": null, "share": 50, "cations": 4}, "added_cations_1e14_per_cm2": {"La": 3.63}, "method": "Learned potentials made this structure. NEP89 quenched the two films, and PET-MAD relaxed them, and then, with every mass set to 25 u, melted the middle of the stack at 5000 K, held it at 3200 K for 4.5 ps, cooled it to 1400 K in 9 ps and then to 100 K, and relaxed it. r²SCAN at 500 eV (PAW, Γ point, dipole correction) then relaxed it for up to 12 steps, towards 0.12 eV/Å. Atoms tagged 0 stayed where the potentials put them, and those tagged 2 moved as one body. The undoped stacks' and crystalline oxides' values were calculated beforehand in the DFT code, with the same PAW files. A threshold shift is the vacuum step of a blank, which is the same stack with a layer of HfO₂, less this stack's. The blank's layer has as many cations as this one. What HSE06 adds to the blank is taken from a blank with eight. No cell was tested for whether bonds still join the silica to the hafnia.", "check_against_measurements": "At this dose the method failed its check. With La, Al and Y, mean shifts from the blank were 0.165 V off, where predicting no shift gives 0.166, though the three came out in the measured order. From the stack with no layer, which wasn't the check's zero, they were 0.05 V off. The measured values were interpolated or scaled from other doses, and the other elements and quantities are unchecked at this one. Measured with La alone, in other stacks: −55 mV for each 10¹⁴/cm² (Suarez-Segovia et al., IEEE Electron Device Letters), and −0.35 V from a cap of unknown dose (Sato et al., VLSI Symposium 2008).", "limits": "There is no silicon channel, gate metal or fixed charge, and the layer was put at the interface by hand. The potentials have no explicit long-range electrostatics. PET-MAD's energies favour large dipoles more than r²SCAN's do, so it probably exaggerates differences between layers. The slab's free faces can set its gap. The melt's height is fixed by an assumed volume for each oxide, which the added thickness mostly repeats.", "note": "This is one small glass. Its step scatters from glass to glass by 0.6 to 1.2 V, depending on the layer, so only the mean of many is a prediction. A state's shares are as the DFT code divides it among the atoms, and another division would give other shares.", "zero_of_the_shifts": "The blank only adds HfO₂ to HfO₂, which should shift nothing, yet its vacuum step lies 0.21 ± 0.05 V from that of the stack with no layer, for an unknown cause. So the zero of these shifts is unsure by about that much, and those from the blank were mostly more negative than the measured ones.", "threshold_shift_of_all_cells_V": {"mean": -0.358, "standard_error": 0.069, "cells": 128, "mean_from_the_stack_with_no_layer": -0.145}, "r2SCAN": {"vacuum_step_hafnia_less_silica_eV": -0.534, "slab_gap_eV": 4.105, "highest_filled_state_shares": {"O": 0.96, "Si": 0.0, "Hf": 0.04, "La": 0.0}, "lowest_empty_state_shares": {"O": 0.45, "Si": 0.02, "Hf": 0.33, "La": 0.2}, "threshold_shift_V": -0.857, "largest_force_left_eV_per_angstrom": 0.109, "dopants": {"La": {"effective_coordination_number": 5.44, "oxygen_bond_angstrom": 2.451, "share_of_its_oxygens_on_Si": 0.29, "share_of_its_oxygens_on_Hf": 0.83}}, "Si_O_Si_bridges": 43, "oxygens_on_one_Si": 10, "O_O_bonds": 0}, "structure_from_the_learned_potentials": {"cell_angstrom": [10.5, 10.5, 29.0], "elements": "O O O O O O O O O O Si O O Si O Si O Si Si Si O O Si O Si Si O O O O O O O O O Si Si Si Si O O O O Si Si Si Si O O O O O O Si O Si Si Si O Si Si O O O Si O O O O O O O O O Hf O O Hf O O O O Hf Hf O Hf Hf O O O O O O O Hf Hf Hf O O O Hf O O O O Hf O O O O O Hf Hf O O O O Hf O O O Hf Hf O O Hf Hf O O O Hf O Hf O O Hf Hf O Hf O Hf O O O O La O La La O La O O O", "tags": "1111110101100110011011001100011111101000000011001010110101000101010000002122121222221111211211111221122111122212122222112121221122222111112122111111111111", "positions_angstrom": [[0.472, 6.656, 14.001], [8.353, 9.488, 17.839], [8.427, 9.489, 10.607], [2.409, 0.843, 10.705], [2.37, 5.474, 12.702], [8.9, 3.56, 13.143], [4.453, 9.65, 7.241], [8.388, 1.267, 12.348], [8.537, 1.467, 6.792], [6.949, 3.875, 14.813], [3.568, 4.681, 11.878], [7.376, 3.233, 5.479], [0.946, 4.693, 7.481], [1.054, 6.435, 12.451], [5.623, 0.041, 11.026], [6.876, 3.673, 9.403], [5.668, 2.308, 7.004], [5.42, 9.14, 11.903], [1.746, 2.304, 10.863], [7.638, 4.477, 6.52], [7.783, 4.517, 10.507], [6.89, 2.142, 10.035], [7.037, 1.801, 6.264], [3.736, 7.984, 9.3], [9.659, 2.091, 12.809], [9.847, 10.072, 10.047], [4.227, 7.091, 6.893], [0.634, 2.072, 7.072], [2.06, 8.692, 7.374], [9.225, 8.247, 13.051], [2.083, 0.541, 13.48], [3.812, 5.629, 10.554], [6.844, 8.942, 12.66], [0.388, 2.426, 11.79], [8.501, 5.866, 14.154], [10.15, 5.696, 7.505], [9.445, 7.184, 14.256], [1.544, 3.213, 7.81], [5.978, 0.838, 9.651], [6.539, 0.26, 5.887], [0.088, 8.867, 9.207], [5.784, 6.479, 8.87], [7.687, 3.846, 8.018], [4.573, 2.698, 8.13], [10.419, 2.432, 15.71], [4.672, 6.864, 9.994], [0.469, 8.68, 7.625], [9.09, 5.178, 6.38], [5.395, 7.722, 11.126], [5.279, 3.87, 9.045], [8.128, 7.004, 11.052], [10.352, 9.984, 6.849], [2.884, 3.201, 11.63], [8.174, 8.444, 11.832], [9.738, 0.863, 8.979], [8.498, 4.314, 14.528], [5.798, 6.813, 7.262], [8.99, 5.738, 10.54], [4.536, 1.378, 9.086], [9.944, 0.983, 7.379], [3.575, 8.362, 7.711], [4.974, 4.308, 12.53], [6.461, 5.6, 6.433], [10.159, 1.648, 14.317], [6.073, 9.755, 7.104], [4.078, 9.237, 12.781], [9.519, 5.755, 8.998], [6.605, 8.215, 6.952], [3.15, 3.108, 7.469], [6.627, 10.364, 8.52], [1.504, 2.949, 9.398], [10.481, 7.232, 7.108], [4.715, 1.334, 21.703], [7.884, 2.961, 18.842], [1.213, 8.055, 23.093], [1.21, 9.309, 21.51], [5.943, 6.806, 15.458], [6.462, 5.471, 21.993], [10.109, 1.552, 17.062], [1.215, 6.584, 21.705], [6.461, 4.096, 23.463], [8.209, 9.311, 21.51], [9.962, 5.472, 21.993], [4.715, 2.804, 23.095], [3.282, 0.726, 15.996], [9.392, 8.689, 19.36], [7.396, 7.679, 16.819], [2.189, 2.88, 18.439], [8.212, 6.587, 21.703], [7.124, 1.343, 16.794], [5.849, 9.151, 16.39], [1.216, 4.058, 21.513], [6.378, 5.101, 19.905], [4.756, 3.868, 17.569], [2.817, 4.092, 16.819], [1.266, 4.381, 19.428], [3.163, 1.858, 14.446], [2.964, 1.656, 23.52], [2.962, 4.097, 23.471], [1.366, 5.335, 17.614], [5.612, 4.913, 15.994], [9.958, 1.658, 23.52], [2.965, 6.908, 23.521], [5.132, 1.301, 14.298], [7.242, 5.47, 17.14], [5.443, 0.57, 16.263], [8.169, 7.167, 18.712], [6.462, 9.348, 23.468], [8.213, 1.339, 21.694], [4.713, 6.586, 21.701], [2.992, 0.039, 19.89], [9.96, 0.221, 21.994], [4.742, 9.73, 19.439], [6.461, 6.905, 23.52], [9.963, 6.907, 23.519], [4.719, 9.31, 21.508], [4.71, 4.059, 21.512], [2.962, 0.222, 21.993], [4.602, 0.747, 18.08], [3.598, 6.024, 16.526], [1.212, 1.334, 21.71], [2.412, 7.17, 18.118], [4.714, 8.055, 23.093], [9.947, 5.186, 19.797], [2.963, 9.348, 23.462], [8.213, 2.805, 23.089], [2.036, 9.849, 11.96], [6.494, 0.32, 19.839], [8.213, 4.063, 21.507], [6.467, 1.654, 23.518], [8.212, 8.056, 23.094], [9.961, 4.099, 23.464], [6.465, 0.219, 21.992], [9.784, 0.188, 19.673], [8.989, 7.793, 15.682], [8.426, 1.075, 18.274], [8.046, 5.018, 18.993], [0.69, 8.176, 18.744], [1.213, 2.807, 23.097], [4.131, 8.011, 18.749], [2.964, 5.469, 21.998], [9.958, 9.349, 23.465], [2.726, 5.601, 19.805], [1.528, 2.813, 15.676], [10.352, 5.719, 11.505], [3.963, 8.009, 15.163], [0.176, 10.265, 11.392], [6.487, 2.507, 12.75], [1.879, 0.349, 17.893], [9.514, 3.806, 15.7], [5.459, 2.831, 19.479], [2.45, 8.6, 16.702], [3.936, 3.709, 15.142], [1.594, 7.852, 11.933]]}, "structure_after_r2SCAN": {"cell_angstrom": [10.5, 10.5, 29.0], "elements": "O O O O O O O O O O Si O O Si O Si O Si Si Si O O Si O Si Si O O O O O O O O O Si Si Si Si O O O O Si Si Si Si O O O O O O Si O Si Si Si O Si Si O O O Si O O O O O O O O O Hf O O Hf O O O O Hf Hf O Hf Hf O O O O O O O Hf Hf Hf O O O Hf O O O O Hf O O O O O Hf Hf O O O O Hf O O O Hf Hf O O Hf Hf O O O Hf O Hf O O Hf Hf O Hf O Hf O O O O La O La La O La O O O", "tags": "1111110101100110011011001100011111101000000011001010110101000101010000002122121222221111211211111221122111122212122222112121221122222111112122111111111111", "positions_angstrom": [[0.556, 6.735, 13.924], [8.535, 9.676, 17.711], [8.434, 9.518, 10.582], [2.449, 0.844, 10.69], [2.364, 5.459, 12.604], [9.001, 3.682, 13.092], [4.453, 9.65, 7.241], [8.437, 1.392, 12.289], [8.537, 1.467, 6.792], [7.036, 4.048, 14.719], [3.584, 4.709, 11.799], [7.376, 3.233, 5.479], [0.946, 4.693, 7.481], [1.097, 6.473, 12.375], [5.629, -0.009, 10.978], [6.876, 3.673, 9.403], [5.668, 2.308, 7.004], [5.434, 9.112, 11.858], [1.804, 2.311, 10.854], [7.638, 4.477, 6.52], [7.785, 4.519, 10.505], [6.892, 2.142, 10.02], [7.037, 1.801, 6.264], [3.736, 7.984, 9.3], [9.713, 2.185, 12.781], [9.864, 10.086, 10.044], [4.227, 7.091, 6.893], [0.634, 2.072, 7.072], [2.06, 8.692, 7.374], [9.295, 8.332, 12.963], [2.15, 0.563, 13.492], [3.736, 5.606, 10.43], [6.856, 8.923, 12.618], [0.469, 2.478, 11.786], [8.584, 6.005, 14.098], [10.15, 5.696, 7.505], [9.552, 7.3, 14.186], [1.544, 3.213, 7.81], [5.978, 0.838, 9.651], [6.539, 0.26, 5.887], [0.088, 8.867, 9.207], [5.784, 6.479, 8.87], [7.687, 3.846, 8.018], [4.573, 2.698, 8.13], [10.53, 2.585, 15.63], [4.65, 6.845, 9.977], [0.469, 8.68, 7.625], [9.09, 5.178, 6.38], [5.354, 7.656, 11.155], [5.279, 3.87, 9.045], [8.13, 7.016, 11.031], [10.352, 9.984, 6.849], [2.98, 3.18, 11.612], [8.194, 8.462, 11.793], [9.738, 0.863, 8.979], [8.598, 4.453, 14.47], [5.798, 6.813, 7.262], [8.996, 5.748, 10.537], [4.536, 1.378, 9.086], [9.944, 0.983, 7.379], [3.575, 8.362, 7.711], [5.037, 4.472, 12.394], [6.461, 5.6, 6.433], [10.193, 1.746, 14.287], [6.073, 9.755, 7.104], [4.105, 9.269, 12.744], [9.519, 5.755, 8.998], [6.605, 8.215, 6.952], [3.15, 3.108, 7.469], [6.627, 10.364, 8.52], [1.504, 2.949, 9.398], [10.481, 7.232, 7.108], [5.01, 1.59, 21.487], [8.03, 3.184, 18.661], [1.508, 8.312, 22.877], [1.505, 9.566, 21.293], [6.13, 7.114, 15.361], [6.757, 5.727, 21.776], [10.29, 1.74, 17.0], [1.51, 6.84, 21.489], [6.756, 4.352, 23.246], [8.504, 9.568, 21.294], [10.257, 5.729, 21.776], [5.01, 3.06, 22.878], [3.445, 0.952, 15.937], [9.583, 8.888, 19.238], [7.575, 7.925, 16.729], [2.348, 3.113, 18.225], [8.507, 6.843, 21.486], [7.391, 1.551, 16.582], [6.025, 9.455, 16.382], [1.511, 4.314, 21.297], [6.643, 5.38, 19.707], [4.892, 4.137, 17.379], [2.961, 4.304, 16.593], [1.505, 4.616, 19.23], [3.246, 1.985, 14.337], [3.259, 1.912, 23.304], [3.257, 4.353, 23.255], [1.559, 5.593, 17.434], [5.751, 5.206, 15.858], [10.253, 1.914, 23.304], [3.259, 7.164, 23.304], [5.22, 1.436, 14.141], [7.402, 5.691, 16.979], [5.654, 0.867, 16.137], [8.391, 7.365, 18.568], [6.757, 9.604, 23.252], [8.508, 1.595, 21.478], [5.008, 6.842, 21.485], [3.273, 0.276, 19.688], [10.255, 0.478, 21.777], [5.013, 9.978, 19.201], [6.756, 7.161, 23.303], [10.257, 7.163, 23.302], [5.014, 9.567, 21.292], [5.005, 4.315, 21.295], [3.257, 0.478, 21.776], [4.899, 1.096, 17.961], [3.77, 6.252, 16.302], [1.507, 1.59, 21.493], [2.592, 7.391, 17.972], [5.009, 8.312, 22.876], [10.199, 5.416, 19.597], [3.258, 9.605, 23.245], [8.508, 3.062, 22.873], [2.059, 9.886, 11.965], [6.842, 0.562, 19.593], [8.508, 4.32, 21.291], [6.762, 1.911, 23.301], [8.507, 8.312, 22.878], [10.256, 4.355, 23.248], [6.76, 0.475, 21.776], [10.061, 0.395, 19.474], [9.17, 7.971, 15.596], [8.531, 1.25, 18.204], [8.295, 5.222, 18.796], [0.887, 8.372, 18.648], [1.508, 3.063, 22.881], [4.341, 8.275, 18.541], [3.258, 5.725, 21.781], [10.252, 9.605, 23.249], [2.986, 5.842, 19.589], [1.623, 2.998, 15.491], [10.367, 5.757, 11.472], [4.164, 8.341, 15.111], [0.205, 10.302, 11.376], [6.572, 2.701, 12.686], [1.943, 0.515, 17.805], [9.619, 3.959, 15.636], [5.648, 3.119, 19.272], [2.558, 8.852, 16.6], [4.058, 3.861, 14.954], [1.648, 7.876, 11.832]]}, "run_times": ["melt and quench of 2 cells with the learned potential PET-MAD, 64 runs (154 atoms): 1,943 to 4,357 s each on 4 vCPUs (AMD EPYC, Intel Xeon).", "r²SCAN relaxation, 128 runs (154 atoms): 103 to 865 s each on 16 vCPUs (AMD EPYC, Intel Xeon).", "HSE06 single point, 4 runs (154 atoms): 361 to 417 s each on 16 vCPUs (AMD EPYC)."]}